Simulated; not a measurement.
{"formula": "TiV3Fe4", "space_group": "P4/mmm", "property": "magnetocrystalline anisotropy and orbital moments", "method": {"name": "r²SCAN with spin–orbit coupling, in the projected form, by second variation, summed by tetrahedra", "program": "dft", "known_error": "On 20 ferromagnetic metals in our tests, given their measured structures and orders, it had the measured easy direction for 16 and the anisotropy constant within a factor of two for 10, but another order can reverse its sign. r²SCAN has no unique form for spins that can tilt. On 60 random magnets with small cells, in the DFT code but with smearing, older PAW data and coarser k-meshes, the spin–orbit part in its multicollinear form, which we trust less, differed from the projected form's by a median of 21%, and had the other sign for 6. In the projected form, second variation came within 10% of self-consistent runs for 56 of the 58 of those that had both."}, "notes": ["The anisotropy is for 0 K, and includes the dipolar energy. We haven't tested the orbital moments against measurements.", "The remaining notes are on the crystal's structure and ground state.", "r²SCAN puts the magnetic metals Cr, Fe and Co too low in energy beside many of their compounds, so one that has been made can seem unstable, most of all where that element is among its competing phases.", "r²SCAN can give a metal moments that are too large, or that the real one lacks, and can choose the wrong order."], "caution": "Some of these results are doubtful; see the notes after them.", "structure": {"cell": {"a": 2.949, "c": 11.867}, "sites": [["Ti", "1a", 0, 0, 0], ["V", "1b", 0, 0, 0.5], ["V", "2g", 0, 0, 0.2521], ["Fe", "2h", 0.5, 0.5, 0.1334], ["Fe", "2h", 0.5, 0.5, 0.3774]], "relaxed_in": "r²SCAN", "starting_structure": "a calculated one from the Alexandria database"}, "values": {"anisotropy_constant_MJ_per_m3": -0.0084, "anisotropy_energy_meV_per_magnetic_atom": -0.0008, "easy_plane_at_right_angles_to": "c", "direction_is_clear_of_the_k_point_error": false, "spin_magnetisation_T": 0.33, "orbital_moments_μB": {"spins along c": {"Ti": -0.023, "V1": -0.025, "V2": -0.025, "Fe1": 0.04, "Fe2": 0.047}, "spins along a": {"Ti": -0.022, "V1": -0.025, "V2": -0.026, "Fe1": 0.041, "Fe2": 0.045}}}, "ground_state": {"method": "r²SCAN", "program": "dft", "energy_above_hull_meV_per_atom": 43, "magnetic_order": "ferrimagnetic"}, "notes_on_the_results": {"notes": ["In the calculated order, spins are opposed in all of the Fe1–V2 pairs at 2.52 Å and in all of the Fe2–V1 pairs at 2.54 Å. An element's sites are numbered as they come in the structure. The real crystal's pattern can be another.", "Spin–orbit coupling is added to the collinear state by second variation. In r²SCAN the spin moments within atomic spheres are Ti −0.81, V1 −1.35, V2 −1.37, Fe1 2.22, Fe2 2.46 μB. The magnetic atoms are taken to be those of V1, V2, Fe1 and Fe2.", "The spins come out lying in the plane at right angles to c. Along c they cost 0.0008 meV per magnetic atom more, so K = −0.0084 MJ/m³, to within about 0.0236 from the k-points and how they are summed. K is too near its error, so which direction is easier isn't settled.", "In meV per magnetic atom, the energy along a less that along c is made of −0.0010 from spin–orbit coupling in second variation with smearing, +0.0001 from removing the smearing and +0.0001 from the dipolar fields between the atoms (without a sample's shape). Half the change in each element's spin–orbit energy is Ti +0.0017, V −0.0028, Fe +0.0001. That splits what two elements cause together equally between them, and would add up to the first part if second order were exact.", "Orbital moments are means over a site's atoms, projected on orthogonalised (Löwdin) atomic orbitals, in second variation, and positive where parallel to the atom's spin.", "The anisotropy field 2|K|/M would be 0.064 T, but no field, magnetic hardness or energy product is given as a value, since K's sign isn't settled.", "The elements' parts nearly cancel, so second variation may be far off a self-consistent result.", "The dipolar part is summed over the spin density of the run without spin–orbit coupling. It leaves out each atom's field on itself, taking an atom to be all the points that lie nearest to it. With touching spheres as the atoms, it would be +0.0002 meV per magnetic atom, in place of +0.0001.", "In its projected form, r²SCAN sees the spin density only along the direction that is being tested, so a tilt of the spins away from that direction has no exchange field.", "The finest k-mesh has 3,200 points. The directions' energies are summed on it by tetrahedra, which have no smearing but converge more slowly with the k-mesh. The density, the spin and orbital moments and the elements' shares have a Gaussian smearing of 0.1 eV. The PAW data and the cutoff, of 561 eV, are the defaults of the DFT code."]}, "run_times": {"this_property": ["r²SCAN single point (8 atoms, 400 k-points, spin-polarised): 17 s on 4 vCPUs (Intel Xeon).", "NumPy and SciPy, dipolar sum over the spin density: 3 s on 4 vCPUs (Intel Xeon).", "r²SCAN single point with force-theorem magnetic anisotropy, continued from the converged state (8 atoms, 400 k-points, 3,200-point k-mesh for the non-self-consistent bands, spin-polarised): 2.3 min on 4 vCPUs (Intel Xeon).", "Together these used 11 vCPU-minutes."]}}